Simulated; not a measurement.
{"formula": "Mg2Ir5SnB2", "space_group": "P4/mbm", "property": "Bader charges", "method": {"name": "r²SCAN, with Bader's analysis of the density", "program": "our DFT code", "known_error": "In our tests on over 100 crystals, our DFT code's and VASP's mean charges of an element differed by 0.01 e in the median, and by about 0.3 e at most, in perchlorates, where our DFT code's match a calculation with all the electrons."}, "notes": ["Sites are numbered by element in the order of the structure's list, and are given only where an element's atoms differ by 0.05 e or more.", "A Bader charge is not an oxidation state: in a salt it's usually smaller, and in an alloy it also counts how the atoms share the space.", "Our own script averages the atoms' charges, and gives any maximum of the density on a bond between two like atoms of a non-metal or metalloid to those atoms.", "Electrons between the atoms, as in an electride, count as an atom's unless the density has a maximum there.", "The values leave out spin–orbit coupling."], "values": {"mean_charges_e": {"Mg": 1.67, "Ir": -0.9, "Sn": 0.87, "B": 0.16}, "charges_of_unlike_sites_e": {"Ir1": -0.76, "Ir2": -0.94}, "mean_basin_volumes_Å3": {"Mg": 5.3, "Ir": 20.0, "Sn": 13.8, "B": 6.4}}, "structure": {"cell": {"a": 9.607, "c": 2.972}, "sites": [["Mg", "4g", 0.1764, 0.6764, 0], ["Ir", "2c", 0, 0.5, 0.5], ["Ir", "8j", 0.0723, 0.2224, 0.5], ["Sn", "2a", 0, 0, 0], ["B", "4g", 0.3779, 0.8779, 0]], "relaxed_in": "r²SCAN", "starting_structure": "a calculated one from the Alexandria database"}, "ground_state": {"method": "r²SCAN", "program": "our DFT code", "energy_above_hull_meV_per_atom": 0, "magnetic_order": "none"}, "run_times": {"this_property": ["Our DFT code, r²SCAN single point with Bader charges (20 atoms, 324 k-points): 39 s on 16 vCPUs (Intel Xeon)."]}}